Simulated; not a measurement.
{"series": "Ions by the loss of I from MOI2, in the gas", "what_changes": "the central atom, M", "about": "These values are gathered from the members' own records, and the series may have further members that aren't given here. A pair of members is compared in the methods that have both. The methods disagree on it if two put it in opposite orders, each by more than any stated margin, and it's otherwise too close to tell if one is within that margin. Signs are counted likewise. A percentage is null where the mean size is within the margin. Agreement between methods doesn't show that they're right.", "quantities": [{"quantity": "the threshold at 0 K of dissociative attachment, with the electron on what is lost, in eV", "methods_and_checks": ["A threshold is the least energy that an electron has to bring for the parts at rest, with no barrier or resonance calculated, and a negative one means that the step gives out energy. Single points in PySCF, in a triple-zeta basis with diffuse functions (quadruple zeta for CCSD(T)), on ωB97X-D3(BJ) structures, with a shared spin–orbit shift and, unless the value is vertical, zero-point energy. A member may never have been made. Each ion has the lowest form that any start reached. Other isomers weren't searched for, and may lie lower. Thresholds of attachment aren't checked against measurements."], "members": [{"member": "e⁻ + TiOI2 → TiOI + I⁻", "note": "ωB97M-V is 0.44 eV from CCSD(T) for this value, so the main value is unsure.", "ωB97M-V": -0.21, "PBE0-D3(BJ)": 0.02, "r²SCAN-D4": 0.23, "B2GP-PLYP-D3(BJ)": 0.39, "CCSD(T)": 0.23}, {"member": "e⁻ + ZrOI2 → ZrOI + I⁻", "ωB97M-V": 0.66, "PBE0-D3(BJ)": 0.65, "r²SCAN-D4": 0.59, "B2GP-PLYP-D3(BJ)": 0.85, "CCSD(T)": 0.7}, {"member": "e⁻ + HfOI2 → HfOI + I⁻", "ωB97M-V": 0.65, "PBE0-D3(BJ)": 0.59, "r²SCAN-D4": 0.59, "B2GP-PLYP-D3(BJ)": 0.75, "CCSD(T)": 0.63}, {"member": "e⁻ + TaOI2 → TaOI + I⁻", "note": "The singlet of TaOI lies too close to its triplet to be sure of its spin.", "ωB97M-V": 0.78, "PBE0-D3(BJ)": 0.8, "r²SCAN-D4": 0.82, "B2GP-PLYP-D3(BJ)": 1.02, "CCSD(T)": 0.85}, {"member": "e⁻ + MoOI2 → MoOI + I⁻", "ωB97M-V": 0.1, "PBE0-D3(BJ)": 0.18, "r²SCAN-D4": 0.16, "B2GP-PLYP-D3(BJ)": 0.39, "CCSD(T)": 0.15}, {"member": "e⁻ + WOI2 → WOI + I⁻", "ωB97M-V": 0.35, "PBE0-D3(BJ)": 0.42, "r²SCAN-D4": 0.41, "B2GP-PLYP-D3(BJ)": 0.64, "CCSD(T)": 0.35}, {"member": "e⁻ + RuOI2 → RuOI + I⁻", "note": "The methods disagree on the spin of RuOI2: the triplet is lower in r²SCAN-D4, by up to 0.02 eV. The relaxed RuOI2 is taken as the singlet in every method. The doublet of RuOI lies too close to its quartet to be sure of its spin.", "ωB97M-V": -0.68, "PBE0-D3(BJ)": -0.55, "r²SCAN-D4": -0.46, "B2GP-PLYP-D3(BJ)": -0.08, "CCSD(T)": -0.33}, {"member": "e⁻ + CoOI2 → CoOI + I⁻", "note": "The methods disagree on the spin of CoOI2: the quartet is lower in PBE0-D3(BJ) and r²SCAN-D4, by up to 0.56 eV. The relaxed CoOI2 is taken as the sextet in every method. In PBE0-D3(BJ) and r²SCAN-D4, CoOI2 slid away from the electronic state that it started in.", "ωB97M-V": -2.32, "PBE0-D3(BJ)": -2.15, "r²SCAN-D4": -2.12, "B2GP-PLYP-D3(BJ)": -2.23, "CCSD(T)": -2.39}, {"member": "e⁻ + RhOI2 → RhOI + I⁻", "note": "ωB97M-V is 0.38 eV from CCSD(T) for this value, so the main value is unsure.", "ωB97M-V": -1.29, "PBE0-D3(BJ)": -0.96, "r²SCAN-D4": -0.71, "B2GP-PLYP-D3(BJ)": -0.75, "CCSD(T)": -0.91}, {"member": "e⁻ + IrOI2 → IrOI + I⁻", "note": "The methods disagree on the spin of IrOI: the triplet is lower in PBE0-D3(BJ), by up to 0.02 eV. The relaxed IrOI is taken as the singlet in every method. In ωB97M-V, IrOI is a mixture of spins (⟨S²⟩ is 0.40, against 0.00 for a pure singlet), and no energy is corrected for that.", "ωB97M-V": -0.8, "PBE0-D3(BJ)": -0.52, "r²SCAN-D4": -0.48, "B2GP-PLYP-D3(BJ)": -0.39, "CCSD(T)": -0.77}, {"member": "e⁻ + SiOI2 → SiOI + I⁻", "ωB97M-V": -0.31, "PBE0-D3(BJ)": -0.25, "r²SCAN-D4": -0.35, "B2GP-PLYP-D3(BJ)": -0.21, "CCSD(T)": -0.3}, {"member": "e⁻ + GeOI2 → GeOI + I⁻", "ωB97M-V": -1.01, "PBE0-D3(BJ)": -0.88, "r²SCAN-D4": -0.97, "B2GP-PLYP-D3(BJ)": -0.66, "CCSD(T)": -0.88}, {"member": "e⁻ + SnOI2 → SnOI + I⁻", "ωB97M-V": -1.29, "PBE0-D3(BJ)": -1.17, "r²SCAN-D4": -1.18, "B2GP-PLYP-D3(BJ)": -0.9, "CCSD(T)": -1.02}, {"member": "e⁻ + POI2 → POI + I⁻", "ωB97M-V": -2.47, "PBE0-D3(BJ)": -2.1, "r²SCAN-D4": -2.11, "B2GP-PLYP-D3(BJ)": -2.29, "CCSD(T)": -2.44}, {"member": "e⁻ + AsOI2 → AsOI + I⁻", "ωB97M-V": -2.61, "PBE0-D3(BJ)": -2.32, "r²SCAN-D4": -2.34, "B2GP-PLYP-D3(BJ)": -2.59, "CCSD(T)": -2.64}, {"member": "e⁻ + SOI2 → SOI + I⁻", "ωB97M-V": -2.03, "PBE0-D3(BJ)": -1.88, "r²SCAN-D4": -1.89, "B2GP-PLYP-D3(BJ)": -1.86, "CCSD(T)": -1.94}], "agreement": {"margin": 0.05, "all methods": {"on_each_member's_sign": {"agree": 15, "disagree": 1}, "on_each_pair's_order": {"agree": 113, "disagree": 3, "too_close_to_tell": 4}}, "PBE0-D3(BJ) against ωB97M-V": {"on_each_member's_sign": {"agree": 15, "disagree": 0, "too_close_to_tell": 1}, "on_each_pair's_order": {"agree": 116, "disagree": 0, "too_close_to_tell": 4}, "mean_difference": 0.148, "mean_absolute_difference_as_percent_of_the_mean_size": 14.2, "mean_absolute_difference_in_changes_between_members_as_percent_of_their_mean_size": 10.7}, "r²SCAN-D4 against ωB97M-V": {"on_each_member's_sign": {"agree": 15, "disagree": 1}, "on_each_pair's_order": {"agree": 114, "disagree": 2, "too_close_to_tell": 4}, "mean_difference": 0.167, "mean_absolute_difference_as_percent_of_the_mean_size": 17.1, "mean_absolute_difference_in_changes_between_members_as_percent_of_their_mean_size": 16.0}, "B2GP-PLYP-D3(BJ) against ωB97M-V": {"on_each_member's_sign": {"agree": 15, "disagree": 1}, "on_each_pair's_order": {"agree": 116, "disagree": 1, "too_close_to_tell": 3}, "mean_difference": 0.285, "mean_absolute_difference_as_percent_of_the_mean_size": 26.0, "mean_absolute_difference_in_changes_between_members_as_percent_of_their_mean_size": 15.8}, "CCSD(T) against ωB97M-V": {"on_each_member's_sign": {"agree": 15, "disagree": 1}, "on_each_pair's_order": {"agree": 114, "disagree": 1, "too_close_to_tell": 5}, "mean_difference": 0.111, "mean_absolute_difference_as_percent_of_the_mean_size": 11.4, "mean_absolute_difference_in_changes_between_members_as_percent_of_their_mean_size": 12.7}}}, {"quantity": "the threshold at 0 K of dissociative ionisation, in eV", "methods_and_checks": ["A threshold is the least energy that an electron has to bring for the parts at rest, with no barrier or resonance calculated, and a negative one means that the step gives out energy. Single points in PySCF, in a triple-zeta basis with diffuse functions (quadruple zeta for CCSD(T)), on ωB97X-D3(BJ) structures, with a shared spin–orbit shift and, unless the value is vertical, zero-point energy. A member may never have been made. Each ion has the lowest form that any start reached. Other isomers weren't searched for, and may lie lower. The check that follows covers only the members that are marked as within it. On 16 measured thresholds of dissociative ionisation (of halomethanes, three hydrides and three carbonyls), ωB97M-V is off by a mean of 0.25 eV (2.1%), which passes the limit of 3% that was set beforehand, as do its trends."], "members": [{"member": "e⁻ + TiOI2 → TiOI⁺ + I + 2 e⁻", "note": "The spin–orbit shift, which is only rough for a transition metal's ions, is 0.30 eV for this value.", "ωB97M-V": 10.85, "PBE0-D3(BJ)": 10.94, "r²SCAN-D4": 10.92, "B2GP-PLYP-D3(BJ)": 10.93, "CCSD(T)": 10.9}, {"member": "e⁻ + ZrOI2 → ZrOI⁺ + I + 2 e⁻", "ωB97M-V": 10.64, "PBE0-D3(BJ)": 10.69, "r²SCAN-D4": 10.68, "B2GP-PLYP-D3(BJ)": 10.76, "CCSD(T)": 10.66}, {"member": "e⁻ + HfOI2 → HfOI⁺ + I + 2 e⁻", "ωB97M-V": 11.04, "PBE0-D3(BJ)": 11.04, "r²SCAN-D4": 11.08, "B2GP-PLYP-D3(BJ)": 11.09, "CCSD(T)": 11.0}, {"member": "e⁻ + TaOI2 → TaOI⁺ + I + 2 e⁻", "ωB97M-V": 11.45, "PBE0-D3(BJ)": 11.47, "r²SCAN-D4": 11.5, "B2GP-PLYP-D3(BJ)": 11.48, "CCSD(T)": 11.4}, {"member": "e⁻ + WOI2 → WOI⁺ + I + 2 e⁻", "ωB97M-V": 11.52, "PBE0-D3(BJ)": 11.57, "r²SCAN-D4": 11.54, "B2GP-PLYP-D3(BJ)": 11.58, "CCSD(T)": 11.44}, {"member": "e⁻ + RuOI2 → RuOI⁺ + I + 2 e⁻", "note": "The methods disagree on the spin of RuOI2: the triplet is lower in r²SCAN-D4, by up to 0.02 eV. The relaxed RuOI2 is taken as the singlet in every method. The methods disagree on the spin of RuOI⁺: the quintet is lower in r²SCAN-D4, by up to 0.09 eV. The relaxed RuOI⁺ is taken as the singlet in every method. Its own record has more doubts.", "ωB97M-V": 11.17, "PBE0-D3(BJ)": 11.37, "r²SCAN-D4": 11.45, "B2GP-PLYP-D3(BJ)": 11.61, "CCSD(T)": 11.36}, {"member": "e⁻ + CoOI2 → CoOI⁺ (rearranged) + I + 2 e⁻", "note": "CoOI⁺ has 1 new O–I contact at a bonding distance (1.97 Å). So this value isn't comparable with an intact ion's. The methods disagree on the spin of CoOI2: the quartet is lower in PBE0-D3(BJ) and r²SCAN-D4, by up to 0.56 eV. The relaxed CoOI2 is taken as the sextet in every method. The spin–orbit shift, which is only rough for a transition metal's ions, is 0.31 eV for this value. Its own record has more doubts.", "ωB97M-V": 9.82, "PBE0-D3(BJ)": 10.22, "r²SCAN-D4": 10.71, "B2GP-PLYP-D3(BJ)": 10.49, "CCSD(T)": 10.13}, {"member": "e⁻ + RhOI2 → RhOI⁺ + I + 2 e⁻", "note": "ωB97M-V is 0.39 eV from CCSD(T) for this value, so the main value is unsure. The spin–orbit shift, which is only rough for a transition metal's ions, is 0.40 eV for this value. Its own record has more doubts.", "ωB97M-V": 10.77, "PBE0-D3(BJ)": 11.09, "r²SCAN-D4": 11.21, "B2GP-PLYP-D3(BJ)": 11.45, "CCSD(T)": 11.16}, {"member": "e⁻ + IrOI2 → IrOI⁺ + I + 2 e⁻", "note": "The spin–orbit shift, which is only rough for a transition metal's ions, is 0.45 eV for this value. The quartet of IrOI⁺ lies too close to its doublet to be sure of its spin. Its own record has more doubts.", "ωB97M-V": 11.48, "PBE0-D3(BJ)": 11.61, "r²SCAN-D4": 11.58, "B2GP-PLYP-D3(BJ)": 11.81, "CCSD(T)": 11.5}, {"member": "e⁻ + SiOI2 → SiOI⁺ (rearranged) + I + 2 e⁻", "note": "SiOI⁺ has 1 stretched or broken Si–I bond (3.53 Å) and 1 new O–I contact at a bonding distance (1.99 Å). So this value isn't comparable with an intact ion's. The methods disagree on the form of SiOI⁺: another is lower in r²SCAN-D4, by up to 0.13 eV.", "ωB97M-V": 10.84, "PBE0-D3(BJ)": 11.42, "r²SCAN-D4": 11.59, "B2GP-PLYP-D3(BJ)": 11.22, "CCSD(T)": 11.06}, {"member": "e⁻ + GeOI2 → GeOI⁺ (rearranged) + I + 2 e⁻", "note": "GeOI⁺ has 1 new O–I contact at a bonding distance (2.02 Å). So this value isn't comparable with an intact ion's.", "ωB97M-V": 9.93, "PBE0-D3(BJ)": 10.34, "r²SCAN-D4": 10.48, "B2GP-PLYP-D3(BJ)": 10.33, "CCSD(T)": 10.2}, {"member": "e⁻ + SnOI2 → SnOI⁺ (rearranged) + I + 2 e⁻", "note": "SnOI⁺ has 1 new O–I contact at a bonding distance (2.00 Å). So this value isn't comparable with an intact ion's.", "ωB97M-V": 9.22, "PBE0-D3(BJ)": 9.49, "r²SCAN-D4": 9.62, "B2GP-PLYP-D3(BJ)": 9.49, "CCSD(T)": 9.39}, {"member": "e⁻ + POI2 → POI⁺ + I + 2 e⁻", "ωB97M-V": 10.01, "PBE0-D3(BJ)": 10.57, "r²SCAN-D4": 10.62, "B2GP-PLYP-D3(BJ)": 10.21, "CCSD(T)": 10.13}, {"member": "e⁻ + AsOI2 → AsOI⁺ + I + 2 e⁻", "ωB97M-V": 9.75, "PBE0-D3(BJ)": 10.21, "r²SCAN-D4": 10.23, "B2GP-PLYP-D3(BJ)": 9.77, "CCSD(T)": 9.78}], "agreement": {"margin": 0.05, "all methods": {"on_each_member's_sign": {"agree": 14, "disagree": 0}, "on_each_pair's_order": {"agree": 71, "disagree": 10, "too_close_to_tell": 10}}, "PBE0-D3(BJ) against ωB97M-V": {"on_each_member's_sign": {"agree": 14, "disagree": 0}, "on_each_pair's_order": {"agree": 82, "disagree": 2, "too_close_to_tell": 7}, "mean_difference": 0.253, "mean_absolute_difference_as_percent_of_the_mean_size": 2.4, "mean_absolute_difference_in_changes_between_members_as_percent_of_their_mean_size": 28.0}, "r²SCAN-D4 against ωB97M-V": {"on_each_member's_sign": {"agree": 14, "disagree": 0}, "on_each_pair's_order": {"agree": 76, "disagree": 7, "too_close_to_tell": 8}, "mean_difference": 0.337, "mean_absolute_difference_as_percent_of_the_mean_size": 3.2, "mean_absolute_difference_in_changes_between_members_as_percent_of_their_mean_size": 39.6}, "B2GP-PLYP-D3(BJ) against ωB97M-V": {"on_each_member's_sign": {"agree": 14, "disagree": 0}, "on_each_pair's_order": {"agree": 78, "disagree": 8, "too_close_to_tell": 5}, "mean_difference": 0.266, "mean_absolute_difference_as_percent_of_the_mean_size": 2.5, "mean_absolute_difference_in_changes_between_members_as_percent_of_their_mean_size": 30.3}, "CCSD(T) against ωB97M-V": {"on_each_member's_sign": {"agree": 14, "disagree": 0}, "on_each_pair's_order": {"agree": 80, "disagree": 5, "too_close_to_tell": 6}, "mean_difference": 0.116, "mean_absolute_difference_as_percent_of_the_mean_size": 1.3, "mean_absolute_difference_in_changes_between_members_as_percent_of_their_mean_size": 20.0}}}, {"quantity": "the threshold at 0 K of dissociative attachment, with the electron on what remains, in eV", "methods_and_checks": ["A threshold is the least energy that an electron has to bring for the parts at rest, with no barrier or resonance calculated, and a negative one means that the step gives out energy. Single points in PySCF, in a triple-zeta basis with diffuse functions (quadruple zeta for CCSD(T)), on ωB97X-D3(BJ) structures, with a shared spin–orbit shift and, unless the value is vertical, zero-point energy. A member may never have been made. Each ion has the lowest form that any start reached. Other isomers weren't searched for, and may lie lower. Thresholds of attachment aren't checked against measurements."], "members": [{"member": "e⁻ + TiOI2 → TiOI⁻ + I", "note": "ωB97M-V is 0.36 eV from CCSD(T) for this value, so the main value is unsure.", "ωB97M-V": 1.19, "PBE0-D3(BJ)": 1.35, "r²SCAN-D4": 1.51, "B2GP-PLYP-D3(BJ)": 1.78, "CCSD(T)": 1.54}, {"member": "e⁻ + ZrOI2 → ZrOI⁻ + I", "note": "The spin–orbit shift, which is only rough for a transition metal's ions, is 0.30 eV for this value. In ωB97M-V, ZrOI⁻ is a mixture of spins (⟨S²⟩ is 0.42, against 0.00 for a pure singlet), and no energy is corrected for that.", "ωB97M-V": 1.97, "PBE0-D3(BJ)": 2.06, "r²SCAN-D4": 2.05, "B2GP-PLYP-D3(BJ)": 2.23, "CCSD(T)": 1.87}, {"member": "e⁻ + HfOI2 → HfOI⁻ + I", "ωB97M-V": 1.5, "PBE0-D3(BJ)": 1.71, "r²SCAN-D4": 1.89, "B2GP-PLYP-D3(BJ)": 1.71, "CCSD(T)": 1.37}, {"member": "e⁻ + TaOI2 → TaOI⁻ + I", "note": "The spin–orbit shift, which is only rough for a transition metal's ions, is 0.43 eV for this value.", "ωB97M-V": 1.71, "PBE0-D3(BJ)": 1.99, "r²SCAN-D4": 1.99, "B2GP-PLYP-D3(BJ)": 2.05, "CCSD(T)": 1.74}, {"member": "e⁻ + WOI2 → WOI⁻ + I", "note": "The methods disagree on the spin of WOI⁻: the singlet is lower in r²SCAN-D4, by up to 0.04 eV. The relaxed WOI⁻ is taken as the triplet in every method.", "ωB97M-V": 1.26, "PBE0-D3(BJ)": 1.68, "r²SCAN-D4": 1.85, "B2GP-PLYP-D3(BJ)": 1.68, "CCSD(T)": 1.35}, {"member": "e⁻ + RuOI2 → RuOI⁻ + I", "note": "The methods disagree on the spin of RuOI2: the triplet is lower in r²SCAN-D4, by up to 0.02 eV. The relaxed RuOI2 is taken as the singlet in every method. ωB97M-V is 0.42 eV from CCSD(T) for this value, so the main value is unsure. Its own record has more doubts.", "ωB97M-V": -0.41, "PBE0-D3(BJ)": -0.13, "r²SCAN-D4": 0.1, "B2GP-PLYP-D3(BJ)": 0.38, "CCSD(T)": 0.01}, {"member": "e⁻ + CoOI2 → CoOI⁻ + I", "note": "The methods disagree on the spin of CoOI2: the quartet is lower in PBE0-D3(BJ) and r²SCAN-D4, by up to 0.56 eV. The relaxed CoOI2 is taken as the sextet in every method. In PBE0-D3(BJ) and r²SCAN-D4, CoOI2 slid away from the electronic state that it started in.", "ωB97M-V": -2.41, "PBE0-D3(BJ)": -1.93, "r²SCAN-D4": -1.77, "B2GP-PLYP-D3(BJ)": -1.89, "CCSD(T)": -2.32}, {"member": "e⁻ + RhOI2 → RhOI⁻ + I", "note": "ωB97M-V is 0.55 eV from CCSD(T) for this value, so the main value is unsure.", "ωB97M-V": -1.45, "PBE0-D3(BJ)": -0.89, "r²SCAN-D4": -0.45, "B2GP-PLYP-D3(BJ)": -0.62, "CCSD(T)": -0.9}, {"member": "e⁻ + IrOI2 → IrOI⁻ + I", "note": "The methods disagree on the spin of IrOI⁻: the quartet is lower in ωB97M-V, by up to 0.02 eV. The relaxed IrOI⁻ is taken as the doublet in every method. The spin–orbit shift, which is only rough for a transition metal's ions, is 0.45 eV for this value. Its own record has more doubts.", "ωB97M-V": -0.65, "PBE0-D3(BJ)": -0.24, "r²SCAN-D4": -0.12, "B2GP-PLYP-D3(BJ)": -0.1, "CCSD(T)": -0.53}, {"member": "e⁻ + SiOI2 → SiOI⁻ + I", "ωB97M-V": -0.81, "PBE0-D3(BJ)": -0.48, "r²SCAN-D4": -0.46, "B2GP-PLYP-D3(BJ)": -0.56, "CCSD(T)": -0.72}, {"member": "e⁻ + GeOI2 → GeOI⁻ + I", "ωB97M-V": -1.68, "PBE0-D3(BJ)": -1.33, "r²SCAN-D4": -1.34, "B2GP-PLYP-D3(BJ)": -1.41, "CCSD(T)": -1.53}, {"member": "e⁻ + SnOI2 → SnOI⁻ + I", "ωB97M-V": -1.66, "PBE0-D3(BJ)": -1.39, "r²SCAN-D4": -1.41, "B2GP-PLYP-D3(BJ)": -1.5, "CCSD(T)": -1.59}, {"member": "e⁻ + POI2 → POI⁻ + I", "ωB97M-V": -1.26, "PBE0-D3(BJ)": -0.97, "r²SCAN-D4": -0.95, "B2GP-PLYP-D3(BJ)": -1.11, "CCSD(T)": -1.22}, {"member": "e⁻ + AsOI2 → AsOI⁻ + I", "ωB97M-V": -1.68, "PBE0-D3(BJ)": -1.37, "r²SCAN-D4": -1.36, "B2GP-PLYP-D3(BJ)": -1.59, "CCSD(T)": -1.62}], "agreement": {"margin": 0.05, "all methods": {"on_each_member's_sign": {"agree": 13, "disagree": 1}, "on_each_pair's_order": {"agree": 83, "disagree": 3, "too_close_to_tell": 5}}, "PBE0-D3(BJ) against ωB97M-V": {"on_each_member's_sign": {"agree": 14, "disagree": 0}, "on_each_pair's_order": {"agree": 86, "disagree": 1, "too_close_to_tell": 4}, "mean_difference": 0.317, "mean_absolute_difference_as_percent_of_the_mean_size": 22.6, "mean_absolute_difference_in_changes_between_members_as_percent_of_their_mean_size": 8.2}, "r²SCAN-D4 against ωB97M-V": {"on_each_member's_sign": {"agree": 13, "disagree": 1}, "on_each_pair's_order": {"agree": 85, "disagree": 1, "too_close_to_tell": 5}, "mean_difference": 0.422, "mean_absolute_difference_as_percent_of_the_mean_size": 30.1, "mean_absolute_difference_in_changes_between_members_as_percent_of_their_mean_size": 13.7}, "B2GP-PLYP-D3(BJ) against ωB97M-V": {"on_each_member's_sign": {"agree": 13, "disagree": 1}, "on_each_pair's_order": {"agree": 84, "disagree": 3, "too_close_to_tell": 4}, "mean_difference": 0.388, "mean_absolute_difference_as_percent_of_the_mean_size": 27.6, "mean_absolute_difference_in_changes_between_members_as_percent_of_their_mean_size": 15.6}, "CCSD(T) against ωB97M-V": {"on_each_member's_sign": {"agree": 13, "disagree": 0, "too_close_to_tell": 1}, "on_each_pair's_order": {"agree": 84, "disagree": 3, "too_close_to_tell": 4}, "mean_difference": 0.131, "mean_absolute_difference_as_percent_of_the_mean_size": 11.7, "mean_absolute_difference_in_changes_between_members_as_percent_of_their_mean_size": 11.7}}}]}